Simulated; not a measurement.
{"material": "SrVO₃ on GaN(10-10)", "family": "contacts to nitride semiconductors", "design": {"semiconductor": "GaN", "face": "(10-10)", "contact": "SrVO3"}, "name": "SrVO₃ on GaN(10-10)", "semiconductor": "GaN", "semiconductor_face": "(10-10)", "contact": "SrVO3", "contact_structure": "relaxed from COD 1512117", "contact_space_group": "Pm-3m", "spin": "none, so any magnetic order is left out", "terminating_element": null, "segregated_element": null, "method": "Periodic cells of alternating semiconductor and contact, each with two interfaces and its own orientation of the contact, which takes the strain. The learned potential PET-MAD chose each cell's endings and arrangement. Our DFT code then relaxed all but the semiconductor's middle in r²SCAN (PAW, 480 eV). A barrier joins r²SCAN's Fermi level to the bulk's HSE06 band edges through the electrostatic potential in that middle, with spin–orbit coupling in the valence edge. It and the interface energy are means of the cell's two interfaces. The interface energy is against the bulk semiconductor and the strained contact, whose strain energy is the learned potential's, at the chemical potentials given, which are in the middle of any range that is left free, and against the pure element for any added atoms. That with no reservoir has each cell at the potentials that favour it least, of those that the two crystals allow. A relaxation has settled once its forces are under 0.12 eV/Å and the next step promises under 0.03 eV, or once they are under 0.35 eV/Å and two steps have gained under 0.03 eV.", "check_against_measurements": {"summary": "This method failed its comparison with measurements on such contacts. Against published electron barriers of 13 contacts on GaN and AlN, it was 1.16 eV off (root mean square), though studies of n-type and p-type layers differ by more than that among themselves. Within one study, the difference between two contacts was 1.00 eV off, which is worse than the 0.42 eV of predicting none. AlGaN₂, BN, most compounds and interface energies are unchecked. That comparison came before the search was made to favour stoichiometric faces, and a rerun of most of its cases was still worse than predicting none. The calculated gaps of GaN and AlN are 3.15 and 5.61 eV, against a measured 3.43 (Liu et al., MRS Proceedings) and 6.02 (Physical Review B 82, 075208, 2010). So these values are this method's, and aren't known to be a real contact's.", "properties": {}}, "notes": ["with one cell, the barrier is that of the arrangement found, and another search could give a different one", "every interface is clean and at 0 K; the search lets the outer 3 to 4 Å of each crystal mix, which for a reactive metal can take up most or all of the contact, as that may be only 11 Å thick", "the search is short and can miss the lowest arrangement, and the barriers have no image lowering or band bending", "the k-mesh is shifted to leave out the zone's centre, so states at a band's very edge aren't sampled; a negative barrier means that the Fermi level lies in the band, and its size is rough", "VASP supplied the band edges' small steps from the k-mesh to the true extrema, and the spin–orbit shift", "in choosing the cells, any more or less N than a stoichiometric face has was priced at whichever end of the semiconductor's range of chemical potentials favours it least"], "electron_barrier_eV": 1.05, "hole_barrier_eV": 2.1, "hse06_band_gap_eV": 3.15, "interface_energy_J_per_m2": 0.92, "interface_energy_with_no_reservoir_J_per_m2": 2.76, "values_are": "means over the cells", "cells_without_a_result": 0, "barrier_standard_error_eV": 0.27, "barrier_standard_error_is": "from the 0.27 eV by which such a contact's cells usually scatter", "chemical_potentials_against_the_elements_eV": {"Ga": -0.65, "N": -0.65, "Sr": -5.05, "V": -5.05, "O": -1.68}, "cells": [{"contact_face": "(111)", "contact_strains_percent": [2.0, -4.1], "area_angstrom2": 49.7, "formula": "Ga50N48O36Sr12V10", "electron_barrier_eV": 1.05, "hole_barrier_eV": 2.1, "interface_energy_J_per_m2": 0.92, "k_mesh": [6, 4, 1], "largest_force_eV_per_angstrom": 0.119, "relaxation_settled": true, "thickest_mixed_layer_angstrom": 0.0, "contact_atoms": 58, "contact_atoms_over_3.6_angstrom_from_the_semiconductors": 40, "structure_from_the_learned_potential": {"lattice_angstrom": [[0.0, 5.194, 0.0], [-9.565, 0.0, 0.0], [-2.867, -2.578, 36.557]], "species": ["Sr", "Sr", "O", "O", "O", "O", "O", "O", "V", "V", "O", "O", "Sr", "O", "O", "Sr", "O", "O", "Ga", "Ga", "N", "Ga", "N", "N", "Ga", "N", "Ga", "N", "N", "Ga", "Ga", "Ga", "Ga", "N", "Ga", "N", "N", "N", "N", "N", "Ga", "Ga", "Ga", "Ga", "N", "Ga", "N", "Ga", "N", "Ga", "N", "Ga", "N", "Ga", "N", "Ga", "N", "Ga", "N", "Ga", "N", "Ga", "N", "Ga", "N", "Ga", "N", "Ga", "N", "Ga", "N", "Ga", "N", "Ga", "N", "Ga", "N", "Ga", "N", "Ga", "N", "Ga", "N", "Ga", "N", "Ga", "N", "Ga", "N", "Ga", "N", "Ga", "Ga", "Ga", "N", "N", "N", "N", "N", "Ga", "N", "Ga", "Ga", "Ga", "Ga", "N", "N", "Ga", "N", "Ga", "N", "N", "Ga", "N", "Ga", "Ga", "O", "O", "Sr", "O", "O", "Sr", "O", "O", "V", "V", "O", "O", "O", "O", "O", "O", "Sr", "Sr", "V", "V", "O", "O", "O", "O", "O", "O", "Sr", "Sr", "V", "V", "O", "O", "O", "O", "O", "O", "Sr", "Sr", "V", "V"], "cartesian_positions_angstrom": [[-8.081, 2.525, -15.0], [-3.37, 5.138, -14.964], [-5.778, 3.826, -15.064], [-3.422, 2.495, -15.039], [-5.78, 1.226, -15.036], [-1.134, 3.928, -14.833], [-0.992, 1.269, -14.733], [-8.23, 5.165, -14.687], [-0.233, 5.0, -13.683], [-4.851, 2.528, -13.736], [-4.123, 3.834, -12.966], [-9.179, 3.358, -12.898], [-6.301, 5.11, -12.901], [-6.518, 2.58, -12.873], [-4.181, 1.243, -12.867], [-1.966, 2.551, -12.547], [-1.336, 0.126, -12.234], [-8.252, 0.698, -11.764], [-8.021, 2.528, -11.757], [-1.538, 5.072, -10.218], [-1.587, 3.186, -10.122], [-8.041, 5.182, -10.028], [-7.969, 3.251, -10.033], [-4.788, 3.251, -10.039], [-4.752, 5.052, -9.773], [-3.119, 0.642, -9.292], [-3.177, 2.601, -9.245], [-6.394, 0.653, -9.226], [-0.056, 0.631, -9.188], [-0.067, 2.586, -9.164], [-6.333, 2.608, -9.174], [-3.146, 5.176, -7.36], [-0.022, 5.178, -7.339], [-3.177, 3.224, -7.363], [-6.396, 5.181, -7.316], [-0.002, 3.228, -7.335], [-6.388, 3.232, -7.329], [-4.768, 0.636, -6.473], [-7.986, 0.639, -6.441], [-1.596, 0.641, -6.428], [-4.77, 2.602, -6.442], [-1.6, 2.597, -6.425], [-7.978, 2.596, -6.422], [-4.778, 0.0, -4.604], [-4.782, 3.236, -4.603], [-1.595, -0.002, -4.586], [-1.595, 3.238, -4.593], [-7.973, -0.002, -4.59], [-7.972, 3.238, -4.591], [-6.377, 2.599, -3.682], [-6.377, 0.642, -3.682], [-3.188, 2.599, -3.682], [-3.188, 0.642, -3.682], [0.0, 2.599, -3.682], [0.0, 0.642, -3.682], [-3.188, 0.002, -1.841], [-3.188, 3.239, -1.841], [0.0, 0.002, -1.841], [0.0, 3.239, -1.841], [-6.377, 0.002, -1.841], [-6.377, 3.239, -1.841], [-4.783, 2.599, -0.92], [-4.783, 0.642, -0.92], [-1.594, 2.599, -0.92], [-1.594, 0.642, -0.92], [-7.971, 2.599, -0.92], [-7.971, 0.642, -0.92], [-1.594, 0.002, 0.92], [-1.594, 3.239, 0.92], [-7.971, 0.002, 0.92], [-7.971, 3.239, 0.92], [-4.783, 0.002, 0.92], [-4.783, 3.239, 0.92], [-3.188, 2.599, 1.841], [-3.188, 0.642, 1.841], [0.0, 2.599, 1.841], [0.0, 0.642, 1.841], [-6.377, 2.599, 1.841], [-6.377, 0.642, 1.841], [0.0, 0.002, 3.682], [0.0, 3.239, 3.682], [-6.377, 0.002, 3.682], [-6.377, 3.239, 3.682], [-3.188, 0.002, 3.682], [-3.188, 3.239, 3.682], [-1.591, 2.598, 4.59], [-1.594, 0.644, 4.59], [-7.969, 2.597, 4.587], [-7.971, 0.644, 4.592], [-4.786, 2.6, 4.605], [-4.784, 0.641, 4.602], [-1.586, 5.199, 6.422], [-7.965, 5.201, 6.425], [-4.794, 5.206, 6.442], [-7.969, 3.245, 6.427], [-1.58, 3.243, 6.44], [-4.797, 3.241, 6.473], [-3.177, 0.644, 7.33], [-9.564, 0.641, 7.333], [-3.169, 2.594, 7.316], [-6.389, 0.636, 7.362], [-9.543, 2.591, 7.339], [-6.419, 2.589, 7.36], [-9.496, 5.197, 9.163], [-3.231, 5.219, 9.176], [-9.508, 3.242, 9.186], [-3.172, 3.264, 9.226], [-6.387, 5.212, 9.244], [-6.446, 3.253, 9.291], [-4.813, 2.469, 9.773], [-4.778, 0.668, 10.041], [-1.595, 0.67, 10.033], [-1.523, 2.602, 10.026], [-7.978, 0.606, 10.123], [-8.025, 2.491, 10.22], [-1.537, 5.144, 11.758], [-1.311, 3.315, 11.758], [-8.223, 2.742, 12.233], [-7.591, 5.167, 12.547], [-5.376, 3.86, 12.868], [-3.038, 5.196, 12.879], [-3.255, 2.534, 12.908], [-0.377, 0.779, 12.899], [-5.431, 1.258, 12.968], [-4.707, 5.145, 13.739], [-9.325, 2.42, 13.684], [-1.324, 2.59, 14.682], [-8.563, 3.886, 14.735], [-8.424, 1.347, 14.835], [-3.777, 3.842, 15.04], [-3.779, 1.25, 15.068], [-6.134, 5.112, 15.041], [-6.191, 2.56, 14.967], [-1.479, 5.142, 15.005], [-3.122, 2.552, 16.15], [-7.793, 5.122, 15.999], [-9.412, 5.152, 17.086], [-4.608, 2.547, 17.212], [-2.204, 1.272, 17.179], [-7.045, 3.814, 17.141], [-2.221, 3.837, 17.19], [-7.01, 1.221, 17.167], [-9.402, 2.553, 17.088], [-4.64, 5.143, 17.19], [-1.433, 5.152, 18.281], [-6.218, 2.528, 18.281], [-7.822, 2.547, 19.346], [-3.015, 5.153, 19.47], [-0.64, 3.838, 19.37], [-5.418, 1.22, 19.392], [-0.657, 1.273, 19.379], [-5.382, 3.814, 19.418], [-7.791, 5.143, 19.373], [-3.027, 2.553, 19.478], [-9.313, 2.551, 20.416], [-4.638, 5.122, 20.558]]}, "structure_relaxed_in_r2scan": {"lattice_angstrom": [[0.0, 5.194, 0.0], [-9.565, 0.0, 0.0], [-2.838, -2.596, 36.578]], "species": ["Sr", "Sr", "O", "O", "O", "O", "O", "O", "V", "V", "O", "O", "Sr", "O", "O", "Sr", "O", "O", "Ga", "Ga", "N", "Ga", "N", "N", "Ga", "N", "Ga", "N", "N", "Ga", "Ga", "Ga", "Ga", "N", "Ga", "N", "N", "N", "N", "N", "Ga", "Ga", "Ga", "Ga", "N", "Ga", "N", "Ga", "N", "Ga", "N", "Ga", "N", "Ga", "N", "Ga", "N", "Ga", "N", "Ga", "N", "Ga", "N", "Ga", "N", "Ga", "N", "Ga", "N", "Ga", "N", "Ga", "N", "Ga", "N", "Ga", "N", "Ga", "N", "Ga", "N", "Ga", "N", "Ga", "N", "Ga", "N", "Ga", "N", "Ga", "N", "Ga", "Ga", "Ga", "N", "N", "N", "N", "N", "Ga", "N", "Ga", "Ga", "Ga", "Ga", "N", "N", "Ga", "N", "Ga", "N", "N", "Ga", "N", "Ga", "Ga", "O", "O", "Sr", "O", "O", "Sr", "O", "O", "V", "V", "O", "O", "O", "O", "O", "O", "Sr", "Sr", "V", "V", "O", "O", "O", "O", "O", "O", "Sr", "Sr", "V", "V", "O", "O", "O", "O", "O", "O", "Sr", "Sr", "V", "V"], "cartesian_positions_angstrom": [[-8.089, 2.554, -15.007], [-3.389, 5.166, -14.969], [-5.785, 3.857, -15.069], [-3.433, 2.52, -15.034], [-5.791, 1.248, -15.037], [-1.159, 3.951, -14.842], [-1.009, 1.291, -14.724], [-8.264, 5.186, -14.687], [-0.26, 5.025, -13.717], [-4.858, 2.562, -13.742], [-4.125, 3.868, -12.962], [-9.199, 3.377, -12.902], [-6.307, 5.145, -12.929], [-6.529, 2.62, -12.878], [-4.197, 1.279, -12.849], [-1.976, 2.578, -12.569], [-1.345, 0.163, -12.226], [-8.233, 0.727, -11.742], [-8.03, 2.557, -11.766], [-1.532, 5.094, -10.243], [-1.582, 3.211, -10.113], [-8.04, 5.2, -10.024], [-7.972, 3.271, -10.028], [-4.788, 3.272, -10.007], [-4.745, 5.078, -9.794], [-3.111, 0.656, -9.275], [-3.166, 2.617, -9.25], [-6.389, 0.664, -9.206], [-0.055, 0.643, -9.175], [-0.065, 2.596, -9.176], [-6.343, 2.621, -9.178], [-3.143, 5.183, -7.369], [-0.023, 5.182, -7.346], [-3.174, 3.233, -7.348], [-6.39, 5.187, -7.321], [0.0, 3.233, -7.329], [-6.389, 3.24, -7.318], [-4.764, 0.64, -6.468], [-7.983, 0.64, -6.438], [-1.595, 0.644, -6.423], [-4.77, 2.606, -6.444], [-1.597, 2.6, -6.428], [-7.978, 2.597, -6.424], [-4.778, 0.002, -4.607], [-4.782, 3.239, -4.598], [-1.596, -0.004, -4.588], [-1.593, 3.238, -4.589], [-7.974, -0.003, -4.592], [-7.973, 3.238, -4.588], [-6.377, 2.599, -3.682], [-6.377, 0.642, -3.682], [-3.188, 2.599, -3.682], [-3.188, 0.642, -3.682], [0.0, 2.599, -3.682], [0.0, 0.642, -3.682], [-3.188, 0.002, -1.841], [-3.188, 3.239, -1.841], [0.0, 0.002, -1.841], [0.0, 3.239, -1.841], [-6.377, 0.002, -1.841], [-6.377, 3.239, -1.841], [-4.783, 2.599, -0.92], [-4.783, 0.642, -0.92], [-1.594, 2.599, -0.92], [-1.594, 0.642, -0.92], [-7.971, 2.599, -0.92], [-7.971, 0.642, -0.92], [-1.594, 0.002, 0.92], [-1.594, 3.239, 0.92], [-7.971, 0.002, 0.92], [-7.971, 3.239, 0.92], [-4.783, 0.002, 0.92], [-4.783, 3.239, 0.92], [-3.188, 2.599, 1.841], [-3.188, 0.642, 1.841], [0.0, 2.599, 1.841], [0.0, 0.642, 1.841], [-6.377, 2.599, 1.841], [-6.377, 0.642, 1.841], [0.0, 0.002, 3.682], [0.0, 3.239, 3.682], [-6.377, 0.002, 3.682], [-6.377, 3.239, 3.682], [-3.188, 0.002, 3.682], [-3.188, 3.239, 3.682], [-1.592, 2.594, 4.592], [-1.593, 0.641, 4.588], [-7.97, 2.593, 4.588], [-7.972, 0.641, 4.589], [-4.788, 2.598, 4.607], [-4.784, 0.642, 4.599], [-1.588, 5.193, 6.424], [-7.969, 5.196, 6.427], [-4.796, 5.202, 6.444], [-7.971, 3.24, 6.423], [-1.583, 3.235, 6.438], [-4.801, 3.236, 6.468], [-3.177, 0.642, 7.318], [-9.566, 0.635, 7.329], [-3.176, 2.589, 7.321], [-6.392, 0.634, 7.348], [-9.543, 2.584, 7.346], [-6.422, 2.584, 7.369], [-9.503, 5.191, 9.175], [-3.223, 5.216, 9.178], [-9.511, 3.238, 9.175], [-3.177, 3.26, 9.206], [-6.4, 5.212, 9.25], [-6.455, 3.251, 9.275], [-4.822, 2.48, 9.794], [-4.779, 0.673, 10.006], [-1.595, 0.674, 10.028], [-1.527, 2.602, 10.025], [-7.985, 0.612, 10.112], [-8.034, 2.495, 10.243], [-1.537, 5.154, 11.766], [-1.334, 3.324, 11.742], [-8.221, 2.761, 12.225], [-7.59, 5.176, 12.567], [-5.37, 3.879, 12.849], [-3.036, 5.218, 12.88], [-3.259, 2.551, 12.93], [-0.367, 0.781, 12.901], [-5.441, 1.273, 12.962], [-4.71, 5.161, 13.742], [-9.307, 2.428, 13.715], [-1.3, 2.592, 14.683], [-8.556, 3.89, 14.722], [-8.409, 1.356, 14.842], [-3.776, 3.846, 15.038], [-3.782, 1.262, 15.068], [-6.133, 5.12, 15.034], [-6.18, 2.571, 14.968], [-1.479, 5.153, 15.008], [-3.123, 2.561, 16.171], [-7.78, 5.129, 16.029], [-9.406, 5.16, 17.084], [-4.594, 2.555, 17.227], [-2.202, 1.282, 17.184], [-7.038, 3.822, 17.154], [-2.22, 3.847, 17.195], [-7.002, 1.225, 17.18], [-9.399, 2.56, 17.1], [-4.626, 5.152, 17.188], [-1.421, 5.159, 18.289], [-6.206, 2.534, 18.289], [-7.815, 2.555, 19.35], [-3.002, 5.16, 19.492], [-0.623, 3.848, 19.384], [-5.407, 1.225, 19.399], [-0.641, 1.281, 19.393], [-5.37, 3.822, 19.424], [-7.782, 5.151, 19.392], [-3.009, 2.56, 19.48], [-9.287, 2.56, 20.41], [-4.628, 5.128, 20.547]]}}], "notes_on_the_results": {"notes": ["the search could add or remove atoms at the chemical potentials given, as if from a reservoir, and the interface energy includes what that gained; had the two crystals been their only source, with pure elements left over, the same cells would give 2.76 J/m², or less if those elements reacted in turn"]}, "run_times": ["structure search with the learned potential PET-MAD (156 atoms): 1,072 s on 16 vCPUs (AMD EPYC).", "r²SCAN relaxation in our DFT code (156 atoms): 198 s on 16 vCPUs (AMD EPYC).", "r²SCAN single point in our DFT code (156 atoms): 560 s on 16 vCPUs (AMD EPYC)."]}